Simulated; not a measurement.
{"material": "amorphous Zr₅₄Hf₄₆ oxide", "family": "amorphous high-κ oxides", "design": {"base": "Hf", "second": "Zr", "second_percent": 54, "third": null, "third_percent": 0, "fourth": null, "fourth_percent": 0, "nitrogen": 0}, "nominal_atomic_percent": {"Hf": 15.33, "O": 66.67, "Zr": 18.0}, "method": "One cell of this glass, which learned potentials quenched from the melt and DFT then relaxed. One cell's values scatter about the glass's. Springs kept the hot anions from pairing. So fast a quench leaves more disorder than a real glass has, and the composition may really crystallise or unmix. VASP then calculated the cells in r²SCAN+rVV10 at one k-point, without spin. A learned potential proposes how the ions follow a strain or a field, and directions in which it slides are pinned. That can leave one cell's modulus a fifth too high. The moduli are Voigt's averages, an upper bound. Neighbours are counted within 1.32 times the cation's usual distance to its three nearest anions, and their means are over the cations. The mean bond length averages each kind of bond's median. The formation energy is from the elements' crystals and molecules, with no correction. The electrons' responses are plain r²SCAN's. The spectrum is of independent electrons on a finer mesh, with the empty bands raised by HSE06's shift. Tauc's line is fitted where α is 30,000 to 200,000 per cm, and no gap is given where it ends well below the cells' lowest transitions. The index is at 633 nm, from ε∞ in a finite field, with that spectrum's dispersion.", "check_against_measurements": {"summary": "Against measurements on dense films and bulk glasses of oxides and oxynitrides, this method's mean error, and its root-mean-square error in a change, were: density 1% low and 5% (45 cases); Young's modulus 18% low and 21% (29 cases); index 1% high and 3% (34 cases); dielectric constant κ 3% low and 37% (76 cases); Tauc gap 13% low and 23% (31 cases, and 1 with no value). Over amorphous materials of all sorts, they were 1% high and 2% for 50 bond lengths, and 1% high and 13% for 53 coordination numbers. No formation energy or thermal conductivity was compared.", "properties": {"density": {"bar": "met", "least_change_taken_as_resolved": "12%"}, "Young's modulus": {"bar": "missed, with an error in a change of 21% (23% among films), against a bar of 11% and 64% for predicting no change", "least_change_taken_as_resolved": "26%"}, "refractive index": {"bar": "missed, with an error in a change of 4.1% among films, against a bar of 3.5% and 19% for predicting no change", "least_change_taken_as_resolved": "7%"}, "dielectric constant κ": {"bar": "missed, with an error in a change of 37% (45% among films), against a bar of 15% and 90% for predicting no change", "least_change_taken_as_resolved": "57%"}, "Tauc gap": {"bar": "missed, with an error in a change of 23%, against a bar of 9% and 39% for predicting no change", "least_change_taken_as_resolved": "26%"}, "mean bond length": {"bar": "missed, with an error in a change of 2.7% among films, against a bar of 2% and 22% for predicting no change", "least_change_taken_as_resolved": "4%"}, "mean coordination number": {"bar": "missed, with an error in a change of 13% (15% among films), against a bar of 10% and 69% for predicting no change", "least_change_taken_as_resolved": "17%"}}}, "known_limit": "In the comparison with measurements, five of nine films with much La or Zr had a calculated κ of 1.6 to 1.8 times the measured one, though two of LaLuO₃ had a third too little. So a rise in κ that comes from adding either may not be real.", "atoms_in_the_cell": {"Hf": 16, "O": 68, "Zr": 18}, "density_g_per_cm3": 7.21, "youngs_modulus_gpa": 129.058, "mean_coordination": 6.382, "mean_bond_length_angstrom": 2.118, "formation_energy_ev_per_atom": -3.668, "static_dielectric_constant": 19.235, "refractive_index": 2.125, "tauc_gap_ev": 5.141, "bulk_modulus_gpa": 105.698, "shear_modulus_gpa": 49.772, "electronic_dielectric_constant": 4.369, "hse06_gap_between_levels_at_gamma_ev": 4.814, "failures": [], "structure_from_the_learned_potential": {"cubic_cell_side_angstrom": 10.906, "positions_angstrom": {"Hf": [[4.878, 10.44, 8.309], [2.701, 4.795, 2.683], [9.914, 1.492, 6.879], [0.76, 7.439, 2.371], [6.426, 7.768, 9.971], [6.68, 8.071, 6.702], [1.005, 9.625, 7.614], [5.509, 10.545, 0.68], [7.165, 5.017, 5.849], [6.701, 2.344, 7.543], [2.743, 2.065, 1.273], [8.729, 5.917, 3.173], [6.217, 0.343, 5.156], [2.325, 4.207, 9.734], [0.333, 6.757, 9.772], [2.041, 7.562, 5.251]], "O": [[4.523, 8.868, 1.987], [4.692, 9.184, 10.103], [5.834, 3.65, 6.289], [9.028, 3.547, 10.308], [0.579, 4.868, 10.678], [3.88, 2.957, 2.827], [2.983, 2.283, 10.129], [1.023, 0.589, 6.922], [2.125, 3.164, 7.947], [5.576, 9.653, 6.337], [3.164, 5.922, 6.22], [1.878, 6.308, 3.712], [9.792, 10.242, 2.382], [10.496, 8.198, 8.41], [0.505, 10.349, 9.503], [8.488, 7.888, 10.179], [3.808, 8.245, 4.323], [0.098, 2.981, 5.891], [9.224, 10.248, 0.016], [7.082, 4.727, 3.867], [1.846, 9.277, 1.276], [8.139, 1.023, 8.913], [1.271, 3.347, 2.112], [1.021, 1.362, 0.28], [6.571, 3.35, 9.343], [2.316, 6.548, 1.317], [1.643, 5.652, 8.417], [2.941, 10.669, 8.427], [9.026, 5.717, 5.177], [4.66, 5.476, 2.932], [9.711, 7.886, 3.202], [7.777, 10.328, 4.139], [8.282, 3.737, 7.206], [7.025, 9.256, 8.509], [1.759, 0.836, 2.949], [6.104, 6.813, 5.234], [6.802, 8.999, 0.673], [8.443, 4.71, 1.627], [0.213, 8.574, 5.904], [10.642, 2.096, 8.599], [3.817, 0.385, 1.419], [9.761, 10.381, 7.247], [7.839, 1.292, 6.234], [2.588, 8.411, 7.042], [6.948, 5.793, 10.039], [10.002, 5.76, 8.483], [10.63, 5.625, 2.398], [5.689, 0.658, 9.858], [5.263, 1.072, 7.034], [6.129, 3.262, 0.998], [0.598, 6.098, 6.021], [1.355, 8.919, 3.753], [2.193, 7.716, 9.633], [7.065, 0.691, 1.377], [10.642, 7.856, 0.595], [5.301, 7.427, 8.161], [6.809, 1.897, 3.753], [8.528, 8.408, 5.918], [4.544, 0.115, 4.118], [10.174, 0.681, 4.63], [7.709, 6.354, 7.404], [3.387, 4.219, 0.682], [7.308, 7.31, 2.545], [4.93, 6.718, 0.215], [9.839, 2.848, 3.222], [2.115, 3.78, 4.532], [9.276, 1.822, 1.097], [4.073, 5.014, 9.101]], "Zr": [[8.962, 9.773, 8.997], [9.819, 6.915, 6.698], [3.388, 6.749, 7.997], [5.346, 4.692, 10.64], [1.543, 1.34, 8.908], [8.33, 4.775, 8.952], [3.329, 8.034, 0.39], [5.806, 3.435, 2.941], [5.345, 7.283, 3.351], [9.736, 9.565, 4.573], [0.696, 2.311, 3.998], [8.614, 1.141, 2.932], [3.13, 10.07, 3.139], [1.592, 4.374, 6.397], [0.27, 10.531, 0.677], [10.14, 3.822, 1.207], [7.682, 1.923, 10.65], [8.69, 8.609, 1.268]]}}, "structure_relaxed_by_dft": {"cubic_cell_side_angstrom": 10.876, "positions_angstrom": {"Hf": [[4.872, 10.365, 8.269], [2.66, 4.792, 2.664], [9.875, 1.491, 6.86], [0.749, 7.431, 2.377], [6.406, 7.736, 9.947], [6.671, 8.027, 6.671], [1.021, 9.599, 7.627], [5.496, 10.512, 0.67], [7.165, 4.991, 5.808], [6.656, 2.329, 7.534], [2.741, 2.073, 1.246], [8.742, 5.885, 3.163], [6.185, 0.342, 5.152], [2.335, 4.195, 9.7], [0.335, 6.736, 9.757], [2.054, 7.567, 5.243]], "O": [[4.505, 8.872, 1.961], [4.672, 9.152, 10.065], [5.828, 3.601, 6.206], [9.011, 3.495, 10.268], [0.578, 4.852, 10.649], [3.813, 2.938, 2.827], [3.047, 2.28, 10.075], [1.028, 0.584, 6.898], [2.141, 3.156, 7.922], [5.553, 9.603, 6.308], [3.171, 5.912, 6.202], [1.903, 6.33, 3.699], [9.746, 10.2, 2.398], [10.475, 8.167, 8.398], [0.469, 10.334, 9.499], [8.462, 7.858, 10.134], [3.799, 8.248, 4.286], [0.091, 2.983, 5.878], [9.175, 10.228, 0.027], [7.105, 4.692, 3.822], [1.806, 9.265, 1.268], [8.147, 1.009, 8.874], [1.245, 3.331, 2.094], [1.037, 1.416, 0.211], [6.539, 3.32, 9.348], [2.289, 6.533, 1.289], [1.642, 5.634, 8.391], [2.924, 10.62, 8.422], [9.026, 5.677, 5.177], [4.635, 5.439, 2.936], [9.69, 7.846, 3.211], [7.748, 10.285, 4.149], [8.251, 3.699, 7.194], [6.997, 9.236, 8.479], [1.685, 0.828, 2.871], [6.098, 6.776, 5.196], [6.781, 8.968, 0.669], [8.47, 4.797, 1.526], [0.231, 8.558, 5.914], [10.628, 2.104, 8.56], [3.807, 0.394, 1.406], [9.739, 10.347, 7.209], [7.793, 1.275, 6.225], [2.616, 8.403, 7.027], [6.913, 5.767, 9.998], [9.979, 5.731, 8.466], [10.657, 5.585, 2.444], [5.7, 0.634, 9.811], [5.234, 1.048, 7.015], [6.133, 3.272, 1.08], [0.613, 6.097, 6.0], [1.324, 8.925, 3.757], [2.172, 7.72, 9.594], [7.05, 0.689, 1.383], [10.589, 7.795, 0.601], [5.294, 7.415, 8.136], [6.779, 1.867, 3.757], [8.514, 8.371, 5.903], [4.488, 0.154, 4.123], [10.127, 0.701, 4.619], [7.685, 6.318, 7.383], [3.362, 4.194, 0.685], [7.296, 7.287, 2.547], [4.927, 6.709, 0.272], [9.751, 2.887, 3.225], [2.077, 3.794, 4.498], [9.324, 1.762, 1.099], [4.079, 5.022, 9.103]], "Zr": [[8.947, 9.748, 8.97], [9.807, 6.897, 6.693], [3.386, 6.733, 7.979], [5.339, 4.675, 10.667], [1.564, 1.342, 8.881], [8.306, 4.751, 8.93], [3.301, 8.03, 0.386], [5.735, 3.408, 3.012], [5.332, 7.264, 3.299], [9.725, 9.537, 4.581], [0.656, 2.322, 3.968], [8.574, 1.131, 2.941], [3.101, 10.061, 3.124], [1.585, 4.362, 6.375], [0.234, 10.593, 0.708], [10.129, 3.813, 1.182], [7.688, 1.885, 10.62], [8.667, 8.577, 1.271]]}}, "run_times": ["melt and quench on the learned potential PET-MAD-S 1.6 (with VASP's single points, to correct its pressure), 6 runs (99 to 102 atoms): 7,047 to 10,570 s each on 4 vCPUs (AMD EPYC).", "r²SCAN+rVV10 relaxation in VASP, 6 runs (99 to 102 atoms): 249 to 470 s each on 16 vCPUs (AMD EPYC, Intel Xeon).", "r²SCAN response to a field in VASP, 4 runs (99 to 102 atoms): 1,124 to 2,109 s each on 16 vCPUs (AMD EPYC, Intel Xeon).", "r²SCAN+rVV10 force constants in VASP, 4 runs (99 to 102 atoms): 477 to 1,053 s each on 16 vCPUs (AMD EPYC, Intel Xeon).", "r²SCAN+rVV10 elastic constants in VASP, 6 runs (99 to 102 atoms): 745 to 2,240 s each on 16 vCPUs (AMD EPYC, Intel Xeon).", "HSE06 levels in VASP, 4 runs (99 to 102 atoms): 198 to 410 s each on 16 vCPUs (AMD EPYC).", "r²SCAN optical spectrum in VASP, 4 runs (99 to 102 atoms): 616 to 945 s each on 16 vCPUs (AMD EPYC)."]}